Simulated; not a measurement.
{"formula": "Ti11Sb5", "space_group": "I422", "property": "electric field gradients and quadrupole couplings", "method": {"name": "r²SCAN", "program": "dft", "known_error": "In our tests on 74 crystals, 83 quadrupole couplings of various elements lay typically 10% from the measured ones, and within 25% four times in five, though small ones can be far off."}, "notes": ["The gradients are for atoms at rest. Vzz is the tensor's principal value of largest size. A coupling is the size of eQVzz/h, for the isotope's tabulated quadrupole moment Q (Stone, IAEA, INDC(NDS)-0833, 2021). A site's number counts its element's sites in the structure's order.", "Spin–orbit coupling is left out, which can move the gradients at and beside Sb. In our tests it moved some heavy elements' by next to nothing, and Bi's in Bi₂Se₃ by over half."], "caution": "Some of these results are doubtful; see the notes after them.", "structure": {"cell": {"a": 10.51, "c": 5.332}, "sites": [["Ti", "2a", 0, 0, 0], ["Ti", "4c", 0, 0.5, 0], ["Ti", "16k", 0.0771, 0.2225, 0.7654], ["Sb", "2b", 0, 0, 0.5], ["Sb", "8j", 0.3372, 0.8372, 0.25]], "relaxed_in": "r²SCAN", "starting_structure": "a guess, made by putting other elements into another crystal's structure, and relaxing or resizing it with learned potentials"}, "values": {"sites": {"Ti1": {"Vzz_1e21_V_per_m2": 0.75, "asymmetry": 0.0, "isotope": "49Ti", "quadrupole_coupling_size_MHz": 4.46, "highest_NQR_line_MHz": 0.955}, "Ti2": {"Vzz_1e21_V_per_m2": -3.13, "asymmetry": 0.51, "isotope": "49Ti", "quadrupole_coupling_size_MHz": 18.7, "highest_NQR_line_MHz": 3.9}, "Ti3": {"Vzz_1e21_V_per_m2": -2.61, "asymmetry": 0.2, "isotope": "49Ti", "quadrupole_coupling_size_MHz": 15.6, "highest_NQR_line_MHz": 3.33}, "Sb1": {"Vzz_1e21_V_per_m2": -13.6, "asymmetry": 0.0, "Vzz_axis": "along c (towards a neighbouring Ti)", "isotope": "121Sb", "quadrupole_coupling_size_MHz": 179, "highest_NQR_line_MHz": 53.7}, "Sb2": {"Vzz_1e21_V_per_m2": 13.5, "asymmetry": 0.8, "Vzz_axis": "at 61° to its shortest bond (to Ti)", "isotope": "121Sb", "quadrupole_coupling_size_MHz": 177, "highest_NQR_line_MHz": 48.5}}}, "ground_state": {"method": "r²SCAN", "program": "dft", "energy_above_hull_meV_per_atom": 20, "magnetic_order": "none"}, "notes_on_the_results": {"notes": ["By Löwdin's projections, Sb1's p orbital along the axis of Vzz holds 1.33 electrons, and the two across it 1.30 each on average; Sb2's p orbital along the axis of Vzz holds 1.26 electrons, and the two across it 1.32 each on average. These counts move charge from anions to cations, so they compare only between sites with like neighbours, and to about 0.03 electron. In our tests an imbalance of under 0.2 electron followed the gradient poorly.", "At Ti1, Ti2 and Ti3, a coarser mesh of k-points may change the gradient by up to a quarter, or by 0.04 × 10²¹ V/m² where it is small."]}, "run_times": {"this_property": ["r²SCAN single point with electric field gradients (16 atoms, 648 k-points): 30 s on 16 vCPUs (AMD EPYC).", "r²SCAN single point with electric field gradients (16 atoms, 320 k-points): 51 s on 4 vCPUs (AMD EPYC).", "r²SCAN single point (16 atoms, 320 k-points): 83 s on 4 vCPUs (AMD EPYC).", "Together these used 17 vCPU-minutes."]}}